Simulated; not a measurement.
{"subject": "Diffusion of one Ni adatom on W(110)", "series": ["Adatoms on W(110), in which the adatom changes", "Ni adatoms on metals' bcc (110) faces, in which the substrate's metal changes"], "substrate": "The cell has W₆₄ and one adatom, in 10.95 × 10.95 Å at 109°, and is 22.2 Å high. It was cut from the bcc crystal (a = 3.162 Å in r²SCAN+rVV10), with close-packed rows along x, and its lowest 32 atoms are held. The clean slab was relaxed in each semilocal method, also from one random shake, which found nothing lower by over 0.02 eV. No other reconstruction was tried, whatever the real face does.", "method": {"r²SCAN+rVV10": "Plane-wave PAW in the DFT code, with a cutoff of 510 eV (the middle of a smooth one), 3 × 3 k-points centred on Γ, Gaussian smearing of 0.15 eV extrapolated to zero, and a dipole correction. Spin is collinear, with a free moment. Each site and saddle is converged to 0.03 eV/Å on DFT's own forces, and each saddle's DFT curvature along its path is negative or nearly zero, unless a doubt says otherwise. Forces had an SCF tolerance of 1e-6 eV an atom, which is looser than the default. Each energy had the default, and the program's search for lower electronic states.", "PBEsol": "Converged in the same way at its own lattice constant (-0.2%), with a cutoff of 420 eV. Its points began at r²SCAN+rVV10's, and it had no search of its own for other sites or paths.", "RPBE": "Converged in the same way at its own lattice constant (+1.1%), with a cutoff of 420 eV. Its points began at r²SCAN+rVV10's, and it had no search of its own for other sites or paths.", "search": "The learned potential PET-OMat-S v1.0.0, corrected to this case's 9 r²SCAN+rVV10 points, proposed the structures. From 6 unlike places it found 1 site and traced 2 paths between sites, and 2 exchanges with one surface atom, of which DFT followed the lowest if it came within about 0.6 eV of the hops. Every energy here is DFT's, but which sites a saddle joins, and the stability of each point in other directions, rest on that corrected potential. An exchange that DFT didn't follow can still end far below the adatom's lowest site.", "left_out": "The energies have no zero-point or thermal part, and no spin–orbit coupling. The cell is neutral, and the surface has no defects but those named."}, "known_errors": ["Against 87 measured barriers on flat faces, mostly of metals, r²SCAN+rVV10's median error is 26% (0.08 eV), more often too high than too low, which misses our mark of 20%. Between cases that share an adatom or a substrate and differ by over 0.1 eV, it has the right order in 169 of 186 pairs, with a mean error of 47% of the mean difference. The measurements have errors too, and those of different laboratories sometimes differ severalfold. On the 67 that all three have, the median errors are 25% in r²SCAN+rVV10, 26% in PBEsol and 19% in RPBE.", "Against 26 measured adsorption energies of metal atoms, nearly all on metals, r²SCAN+rVV10's median error is 26% (0.53 eV; always guessing the measured median gives 15%), and it binds too strongly in 21. That misses our mark of 10%.", "A harder search from other starts, begun on another potential, was made for 24 random cases of this sort. It changed none of 31 barriers by over 0.03 eV, and 2 more had a value in only one of the searches. Rearranged structures are only met by chance, and it met one over 0.1 eV below the usual search's lowest in 1 of those cases. In one its lowest site was 1.6 eV (20%) higher.", "In 15 random cases on flat metals, two more layers with a finer k-mesh and more vacuum changed barriers by a mean of 0.01 eV (2% of their mean size) and at most 0.03 eV, and adsorption energies by a mean of 0.04 eV (1% or less of their mean size) and at most 0.14 eV. In 1 case the larger cell gave no barrier. In one more the two cells' lowest sites were unlike structures, 2.8 eV apart.", "In 11 random cases on flat metals, a wider cell changed barriers by a mean of 0.01 eV (3% of their mean size) and at most 0.07 eV, and adsorption energies by a mean of 0.04 eV (1% of their mean size) and at most 0.11 eV. In one more the two cells' lowest sites were unlike structures, 1.1 eV apart."], "meanings": "An adsorption energy is from the clean slab and the free atom, and is negative where the atom binds. A barrier for hopping is the highest saddle on the lowest route that was found from the adatom's lowest site to a copy of it, less that site's energy. A structure counts as rearranged, and not as a site, if an atom of the slab has left its place, or if the adatom lies over 2 Å below where it would touch the slab from above (by covalent radii).", "energies_eV": {"barrier for hopping, in the easiest direction": {"r²SCAN+rVV10": 0.491, "PBEsol": 0.505, "RPBE": 0.44}, "adsorption energy": {"r²SCAN+rVV10": -4.768, "PBEsol": -5.461, "RPBE": -4.354}}, "agreement_between_methods": ["The barrier for hopping spans 0.065 eV among these 3 methods, or 14% of their mean size.", "The adsorption energy spans 1.107 eV among these 3 methods, or 23% of their mean size.", "They agree on the sign of each energy that more than one of them gives."], "rates_per_second": {"about": "At 25, 100, 250 and 400 °C, for crossing one copy of that saddle from the site that its barrier counts from, by transition-state theory with no tunnelling or recrossing. Every method takes r²SCAN+rVV10's prefactors, which treat the adatom alone, on a held slab, as a quantum harmonic oscillator. The prefactors haven't been checked against measurements, and an error of 0.1 eV in a barrier changes a rate 49-fold at 25 °C and 5.6-fold at 400 °C.", "hopping, in the easiest direction": {"prefactor": "9.3e11, 9.3e11, 9.3e11, 9.3e11 (from vibrations of 1.0, 4.3 and 6.9 THz at the site, and 4.2 and 7.4 THz across the saddle)", "r²SCAN+rVV10": "4.6e3, 2.2e5, 1.7e7, 2.0e8", "PBEsol": "2.7e3, 1.4e5, 1.3e7, 1.5e8", "RPBE": "3.4e4, 1.1e6, 5.4e7, 4.7e8", "fastest_over_slowest": "13, 7.5, 4.2, 3.1"}}, "routes_in_r²SCAN+rVV10": {"barrier for hopping, in the easiest direction": "Routes of this height span the whole plane. On the corrected potential one of them has 1 move, of 2.7 Å, and advances by (-2.7, 0.0) Å."}, "sites_and_saddles_in_r²SCAN+rVV10": {"lowest site": {"place": "a long bridge (the lattice's own site)", "nearest_neighbours_A": "2 W at 2.39, 1 W at 2.79, 1 W at 2.81", "height_over_the_clean_slab's_outermost_atom_A": 1.76, "most_displaced_atom_of_the_slab": "W, by 0.06 Å", "adatom's_Bader_charge_e": -0.38, "adatom's_Hirshfeld_moment_muB": 0.2, "cell's_moment_muB": 0.27, "change_in_the_work_function_eV": -0.23, "atoms_around_the_adatom_A": "Ni 0.00 0.00 0.00; W -0.93 -1.34 -1.74; W 0.96 1.33 -1.74; W -1.79 1.27 -1.71; W 1.81 -1.28 -1.72; W 0.01 -0.01 -3.92"}, "saddle of the hop": {"energy_over_the_lowest_site_eV": 0.491, "place": "a short bridge", "nearest_neighbours_A": "2 W at 2.34", "height_over_the_clean_slab's_outermost_atom_A": 1.86, "most_displaced_atom_of_the_slab": "W, by 0.06 Å", "adatom's_Bader_charge_e": -0.32, "adatom's_Hirshfeld_moment_muB": 0.0, "change_in_the_work_function_eV": -0.25, "adatom's_rough_share_of_the_motion_along_the_path": 0.97, "atoms_around_the_adatom_A": "Ni 0.00 0.00 0.00; W 0.46 -1.35 -1.86; W -0.46 1.35 -1.86; W -2.27 -1.28 -1.82; W 2.27 1.28 -1.82; W -3.19 1.30 -1.84; W 3.19 -1.30 -1.84"}}, "clean_surface": {"work_function_eV": {"r²SCAN+rVV10": 4.98, "PBEsol": 4.91, "RPBE": 4.67}, "top_layer's_d_band_centre_from_the_Fermi_level_eV": {"r²SCAN+rVV10": {"W": 0.0}}}, "free_atom": {"moment_muB": {"r²SCAN+rVV10": 2.0, "PBEsol": 2.0, "RPBE": 2.0}}, "run_times": ["r²SCAN+rVV10 relaxation of a bulk metal in the DFT code (1 atoms): 9 s on 8 vCPUs (AMD EPYC).", "r²SCAN+rVV10 relaxation of a clean slab (64 atoms): 432 s on 16 vCPUs (AMD EPYC).", "search for sites and paths on the learned potential PET-OMat-S v1.0.0 (65 atoms): 58 s on 8 vCPUs (AMD EPYC).", "r²SCAN+rVV10 single points that steer the search in the DFT code, 3 runs (65 atoms): 89 to 239 s each on 16 vCPUs (AMD EPYC).", "search for sites and paths on the learned potential PET-OMat-S v1.0.0, corrected to the DFT points so far, 6 runs (65 atoms): 55 to 197 s each on 8 vCPUs (AMD EPYC, Intel Xeon).", "r²SCAN+rVV10 points that settle a minimum, and its search for lower states, in the DFT code (65 atoms): 492 s on 16 vCPUs (AMD EPYC).", "r²SCAN+rVV10 points that settle a saddle, and its search for lower states, in the DFT code (65 atoms): 729 s on 16 vCPUs (AMD EPYC).", "r²SCAN+rVV10 single point of a clean slab, with the search for lower states, in the DFT code (64 atoms): 444 s on 16 vCPUs (AMD EPYC).", "r²SCAN+rVV10 states of a free atom in the DFT code (1 atoms): 150 s on 8 vCPUs (AMD EPYC).", "r²SCAN+rVV10 single points for the adatom's vibrations in the DFT code, 2 runs (65 atoms): 253 to 808 s each on 16 vCPUs (AMD EPYC).", "PBEsol relaxation of a bulk metal in the DFT code (1 atoms): 8 s on 8 vCPUs (AMD EPYC).", "PBEsol relaxation of a clean slab, 2 runs (64 atoms): 22 to 196 s each on 16 vCPUs (AMD EPYC).", "PBEsol single point of a clean slab, with the search for lower states, in the DFT code (64 atoms): 198 s on 16 vCPUs (AMD EPYC).", "PBEsol states of a free atom in the DFT code (1 atoms): 58 s on 8 vCPUs (AMD EPYC).", "PBEsol points that settle a minimum, and its search for lower states, in the DFT code (65 atoms): 216 s on 16 vCPUs (AMD EPYC).", "PBEsol points that settle a saddle, and its search for lower states, in the DFT code (65 atoms): 277 s on 16 vCPUs (AMD EPYC).", "RPBE relaxation of a bulk metal in the DFT code (1 atoms): 7 s on 8 vCPUs (AMD EPYC).", "RPBE relaxation of a clean slab, 2 runs (64 atoms): 18 to 209 s each on 16 vCPUs (AMD EPYC).", "RPBE single point of a clean slab, with the search for lower states, in the DFT code (64 atoms): 231 s on 16 vCPUs (AMD EPYC).", "RPBE states of a free atom in the DFT code (1 atoms): 18 s on 8 vCPUs (AMD EPYC).", "RPBE points that settle a minimum, and its search for lower states, in the DFT code (65 atoms): 231 s on 16 vCPUs (AMD EPYC).", "RPBE points that settle a saddle, and its search for lower states, in the DFT code (65 atoms): 367 s on 16 vCPUs (AMD EPYC)."]}